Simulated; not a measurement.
{"formula": "RbMoO(PO4)Cl", "space_group": "P4/nmm", "property": "lattice thermal conductivity", "of": {"temperature_K": 300}, "method": {"name": "the phonons' Boltzmann equation with three-phonon, four-phonon and isotope scattering but none by spins, and wave-like tunnelling between branches, on forces from r²SCAN+U", "program": "The DFT code, phono3py 4.13 and FourPhonon 1.3, with our own scripts for the force constants", "known_error": "In our tests near 300 K, some in PBEsol, crystals that were too anharmonic for this method or had imaginary modes came out at 0.3 to 4 times the measured value."}, "notes": ["The crystal is taken as perfectly ordered, and any mixing of its elements on one kind of site, as in a solid solution, would usually lower the conductivity, and greatly if their masses differ widely.", "An element's sites are numbered in the order in which the structure lists them.", "Wavevectors q are in the reciprocal axes of the conventional cell.", "The remaining notes are on the crystal's structure and ground state.", "The gap in r²SCAN+U may be too narrow, but a U on Mo or W can also open a gap in a crystal that is really a metal.", "r²SCAN+U can choose the wrong magnetic order, or give one to a crystal that really has none.", "A U can give moments to a compound with one d electron that really has none, as it does the metal SrVO₃, and VO₂, whose ions really pair."], "caution": "Some of these results are doubtful; see the notes after them.", "values": {"conductivity_W_per_m_K": null}, "structure": {"origin_choice": 2, "cell": {"a": 6.486, "c": 7.547}, "sites": [["Rb", "2a", 0.75, 0.25, 0], ["Mo", "2c", 0.25, 0.25, 0.4121], ["P", "2b", 0.75, 0.25, 0.5], ["O", "2c", 0.25, 0.25, 0.6321], ["O", "8i", 0.25, 0.5618, 0.3764], ["Cl", "2c", 0.25, 0.25, 0.0649]], "relaxed_in": "r²SCAN+U (U = 2.7 eV on Mo)", "starting_structure": "a calculated one from the Materials Project"}, "ground_state": {"method": "r²SCAN+U", "program": "dft", "energy_above_hull_meV_per_atom": 0, "magnetic_order": "antiferromagnetic"}, "notes_on_the_results": {"notes": ["The conductivity isn't settled, since the calculation gives its phonons a mean width of 15.2% of their frequencies, counting none as over 100%, which is too wide for the method, whose limit is 8%. That width may be the method's error, since the crystal has stiff bonds, with phonons up to 1162 cm⁻¹, and where such bonds swing, as in a molecular ion, this method can overstate four-phonon scattering. Without four-phonon scattering, whose calculated rates are unsure once they are so high, the mean width would be 3.2%. The fitted force constants give no imaginary phonon.", "The solution itself came to 0.95 W/(m K), as a mean over directions. That and the figures below may be far off, and count as no values. In our tests, crystals that were too anharmonic mostly came out at 0.4 to 0.9 times their measured conductivities, but CuI at 4 times. The force constants were fitted to the forces in 34 randomly displaced supercells, with Born charges found by perturbation theory with PBEsol+U, on the crystal as relaxed in that, with a U of 4.38 eV on Mo.", "By direction, the solution came to 1.21 W/(m K) in the plane of a and b, and 0.42 along c.", "The forces are those of the antiferromagnetic state that was calculated, at 0 K. Its spins or orbitals then have less symmetry than the crystal, so the fit averages the force constants over their domains, and misses the harmonic forces by 0.5%. Heat that the spins carry is left out, and so is their scattering of phonons. That scattering would lower the lattice's part, above all where the spins are disordered. In our test at 300 K, MnF₂, MnO and MnTe, and NiO and Fe₂O₃ with a U, came out at 0.7 to 1.4 times their measured conductivities, but Cr₂O₃ at 3.4 times.", "The heat capacity is 1.72 MJ/(m³ K). In displacements as large as classical thermal motion's, the cubic forces are 16% of the harmonic ones. The strongest bonds set that figure, which says little of a loosely held atom. Over all the modes, most of which carry little heat, the phonons' widths are on average 15.2% of their frequencies, and would be 3.2% without four-phonon scattering. Four-phonon collisions make 51% of the scattering of those that carry the heat.", "Half of the heat is carried by phonons below 104 cm⁻¹, and nine tenths below 413, in a spectrum that reaches 1162 and whose widest gap runs from 680 to 990. Half is carried by free paths of over 1.5 nm, in modes that hold 7.9% of the heat capacity. Half is carried by phonons that are faster than 2.2 km/s, and half by those that live longer than 0.61 ps. These medians follow whichever modes still carry the heat, so more scattering can raise them. Those figures are of the mean over directions. In the worst one, half of the heat is carried by modes that hold 0.35% of the heat capacity, and the carriers' velocities have a median component that way of 2.1 km/s, and their lifetimes a median of 1.2 ps. In the best, those are 4.8%, 1.9 km/s and 0.58 ps.", "By frequency, in steps of 100 cm⁻¹ from zero, the shares of the heat are 49, 21, 9, 10, 6 and 2%, with 3% above 600. By branch, counted from the lowest at each wavevector, the first 6 carry 8, 9, 5, 10, 2 and 2%, and the other 48 together 64%.", "These are the 8 modes with the largest shares of the heat on this mesh of 343 wavevectors, each with its number of equivalent wavevectors, its frequency, speed and lifetime, and their joint share: branch 2 at q = (1/7, 0, 0), ×4, 19 cm⁻¹, 2.4 km/s, 12 ps, 3.6%; branch 2 at q = (1/7, 0, 1/7), ×8, 21 cm⁻¹, 3.1 km/s, 1.9 ps, 1.5%; branch 4 at q = (0, 0, 1/7), ×2, 22 cm⁻¹, 3.3 km/s, 6.1 ps, 1.4%; branch 1 at q = (1/7, 0, 1/7), ×8, 19 cm⁻¹, 2.3 km/s, 2.9 ps, 1.3%; branch 4 at q = (1/7, 0, 0), ×4, 47 cm⁻¹, 3.9 km/s, 1.0 ps, 1.2%; branch 1 at q = (1/7, 0, 0), ×4, 5 cm⁻¹, 1.4 km/s, 9.4 ps, 1.0%; branch 4 at q = (1/7, 0, 1/7), ×8, 47 cm⁻¹, 3.8 km/s, 0.57 ps, 1.0%; branch 4 at q = (1/7, 1/7, 3/7), ×8, 56 cm⁻¹, 2.9 km/s, 1.7 ps, 0.8%. The modes nearest Γ also stand for the longer waves that the mesh misses, so their shares, and those of the lowest frequencies, depend on the mesh. The four-phonon rates are sampled at random, so the lifetime and share of a mode that is scattered mostly that way can be far off.", "It would be 141% higher without four-phonon scattering, 1% higher with one isotope of each element, and 2% lower by relaxation times, which treat every collision as resisting the flow. The rise without four-phonon scattering is more than those collisions' share suggests, partly since it rests on modes with little other scattering, which are sampled coarsely. Tunnelling between modes gives 39% of it, or 0.37 W/(m K), which is left out of the shares of the heat above. Our own correction for the longest sound waves, which phono3py's mesh samples poorly, gives 3% of the conductivity. In grains of 100 nm, whose walls scatter every phonon, it is 0.93 W/(m K), or 98% as much. That includes 0.37 W/(m K) of tunnelling, which was calculated again with the walls' scattering added to the modes' widths. Of the heat in those grains, tunnelling aside, half is carried below 105 cm⁻¹ and nine tenths below 417, and the lowest three branches carry 21%. With tunnelling, the conductivity within such a grain is 1.19 W/(m K) along a, 1.19 along b and 0.41 along c. Tunnelling isn't calculated again for the mean values without four-phonon scattering and with one isotope of each element, but is held at 0.37 W/(m K).", "By the fitted force constants, the lowest optical mode at Γ is 22 cm⁻¹, moving the atoms mostly perpendicular to c, with 100% of its kinetic energy on O (100% on O2); and the lowest mode of the waves that double the cell, at Z, is 13 cm⁻¹, moving the atoms mostly perpendicular to c, with 100% of its kinetic energy on O (100% on O2). Under 40 cm⁻¹ the fit can be off by tens of cm⁻¹, and can hide a weak instability. A mode can be low because its atoms are heavy, so these shares needn't show which atom is held most loosely.", "At 300 K its phonons are strongly damped. Heat then also shifts their frequencies, which is left out, and can change the value by a third or more. The widths and the four-phonon share may be too high, and the conductivity too low, since the crystal has stiff bonds, with phonons up to 1162 cm⁻¹, and where such bonds swing, as in a molecular ion, this method can overstate four-phonon scattering.", "In its harmonic spectrum, by frozen waves, a mode at Γ or on the zone's boundary is too soft, beside the calculation's noise, to be sure of its frequency or that it's real."]}, "run_times": {"this_property": ["Drawing of randomly displaced supercells: 3 s on 4 vCPUs (Intel Xeon).", "r²SCAN+U single point, 25 runs (spin-polarised): from 48 s (108 atoms, 2 k-points) to 11 min (144 atoms, 2 k-points) on 4 vCPUs, summing to 77 min.", "r²SCAN+U single point, 11 runs (spin-polarised): from 24 s (108 atoms, 2 k-points) to 2.1 min (180 atoms, 4 k-points) on 16 vCPUs, summing to 14 min.", "r²SCAN+U single point, 2 runs (4 k-points, spin-polarised): 5 s (144 atoms) and 6 s (180 atoms) on one H100 GPU.", "PBEsol+U single point, 3 runs (36 atoms, spin-polarised): from 22 s (16 k-points) to 29 s (75 k-points) on 4 vCPUs, summing to 77 s.", "PBEsol+U search for the lowest filling of the orbitals (36 atoms, 9 k-points, spin-polarised, light settings): 39 s on 4 vCPUs (Intel Xeon 6975P-C).", "PBEsol+U relaxation (36 atoms, 16 k-points, spin-polarised, 5 steps): 19 s on 4 vCPUs (AMD EPYC 9R45).", "PBEsol+U single point with band energies, 2 runs (36 atoms, 75 k-points, spin-polarised): 42 s (bands at 24 k-points) and 52 s (bands at 56 k-points) on 16 vCPUs (AMD EPYC).", "PBEsol+U single point with band energies (36 atoms, 75 k-points, bands at 11 k-points, spin-polarised): 4 s on one H100 GPU.", "PBEsol+U DFPT permittivity and Born charges with their ground state (36 atoms, 3×3×3 k-mesh, 4×4×4 k-mesh for the field's response in a reduced basis, spin-polarised): 4.4 min on 16 vCPUs (AMD EPYC).", "phono3py and FourPhonon, phonon Boltzmann transport with three-phonon scattering and randomly sampled four-phonon processes, after a fit of force constants to given forces (18 atoms, 343 three-phonon q-points): 1.7 min on 16 vCPUs (AMD EPYC).", "Together these used 11 vCPU-hours and 15 s of an H100."]}}